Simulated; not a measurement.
{"material": "amorphous SiO₂/largely crystalline HfO₂ with an oxide layer of 50% Ho and 50% Tl", "family": "dipole layers between amorphous silica and largely crystalline hafnia", "design": {"dopant": "Ho", "codopant": "Tl", "share": 50}, "added_cations_1e14_per_cm2": {"Ho": 3.63, "Tl": 3.63}, "method": "Learned potentials made this structure. NEP89 quenched the two films, and PET-MAD relaxed them, and then, with every mass set to 25 u, melted the middle of the stack at 5000 K, held it at 3200 K for 4.5 ps, cooled it to 1400 K in 9 ps and then to 100 K, and relaxed it. r²SCAN in our DFT code at 500 eV (PAW, Γ point, dipole correction) then relaxed it for up to 12 steps, towards 0.12 eV/Å. Atoms tagged 0 stayed where the potentials put them, and those tagged 2 moved as one body. The undoped stacks' and crystalline oxides' values were calculated beforehand in our DFT code, with the same PAW files. A threshold shift is the vacuum step of a blank, which is the same stack with a layer of HfO₂, less this stack's. The learned potential is poor for open 4f shells, so it melted Y in place of Ho, and only the DFT relaxation tells the two apart. There Ho is trivalent, with its 4f electrons held in the core, so their levels are left out of the gap.", "check_against_measurements": "This method missed its check: for six elements, differences between mean shifts were 0.32 V off, where 0.25 was allowed and predicting no change gives 0.44. That supports a large change's direction, and not its size. The other quantities are unchecked. No measured shift was compared for Ho. No measured shift was compared for Tl.", "limits": "There is no silicon channel, gate metal or fixed charge, and the layer was put at the interface by hand. The potentials have no explicit long-range electrostatics. PET-MAD's energies favour large dipoles more than r²SCAN's do, so it probably exaggerates differences between layers. The slab's free faces can set its gap. The melt's height is fixed by an assumed volume for each oxide, which the added thickness mostly repeats.", "note": "This is one small glass. Its step scatters from glass to glass by 0.6 to 1.2 V, depending on the layer, so only the mean of many is a prediction. A state's shares are as our DFT code divides it among the atoms, and another division would give other shares.", "caution": "Some of these results are doubtful; see the notes after them.", "zero_of_the_shifts": "The blank only adds HfO₂ to HfO₂, which should shift nothing, yet its vacuum step lies 0.26 ± 0.05 V from that of the stack with no layer, for an unknown cause. So the zero of these shifts is unsure by about that much, and those from the blank were mostly more negative than the measured ones.", "threshold_shift_of_all_cells_V": {"mean": -0.807, "standard_error": 0.076, "cells": 126, "mean_from_the_stack_with_no_layer": -0.536}, "r2SCAN": {"vacuum_step_hafnia_less_silica_eV": -1.646, "slab_gap_eV": 3.122, "highest_filled_state_shares": {"O": 0.66, "Si": 0.0, "Hf": 0.03, "Tl": 0.29, "Ho": 0.02}, "lowest_empty_state_shares": {"O": 0.3, "Si": 0.0, "Hf": 0.04, "Tl": 0.64, "Ho": 0.01}, "threshold_shift_V": 0.294, "largest_force_left_eV_per_angstrom": 0.094, "dopants": {"Ho": {"effective_coordination_number": 5.06, "oxygen_bond_angstrom": 2.223, "share_of_its_oxygens_on_Si": 0.29, "share_of_its_oxygens_on_Hf": 0.59}, "Tl": {"effective_coordination_number": 1.96, "oxygen_bond_angstrom": 2.459, "share_of_its_oxygens_on_Si": 0.14, "share_of_its_oxygens_on_Hf": 0.57}}, "Si_O_Si_bridges": 46, "oxygens_on_one_Si": 4, "O_O_bonds": 0}, "structure_from_the_learned_potentials": {"cell_angstrom": [10.5, 10.5, 29.0], "elements": "O O O O Si O O Si O Si O Si O O O O O Si Si O O Si Si Si O Si O O O Si O O O Si Si O O O Si O Si O O Si O Si O O Si O O O O O Si O O O O O O Si O Si Si O O O Si O O Si O O Hf O O O O O Hf O Hf Hf O O O Hf Hf O Hf Hf O O Hf Hf O O O O O O O O O Hf O O Hf Hf O O O O O O O Hf O O O Hf Hf Hf O Hf Hf O O O Hf O O O Hf O O O Hf O Hf O Hf O O O O Tl O Ho O O Tl Tl Tl O Ho O Ho Ho", "tags": "1110101011001110101010100111111101010000011100000000000110011100111100011122121222121121222221111111221212212122121121211121112222122112211121221111111111111111", "positions_angstrom": [[2.366, 5.755, 11.537], [8.99, 6.002, 9.085], [10.006, 2.186, 12.042], [5.884, 2.443, 5.496], [0.728, 1.402, 12.8], [0.564, 1.267, 5.411], [6.772, 2.045, 12.113], [8.22, 1.629, 8.296], [7.738, 8.107, 9.838], [3.574, 5.324, 10.54], [4.979, 0.571, 7.261], [3.121, 4.092, 7.679], [6.569, 9.905, 11.544], [0.478, 9.325, 9.685], [1.02, 8.039, 11.918], [8.508, 2.124, 5.256], [7.764, 4.853, 11.111], [9.2, 8.319, 5.873], [1.492, 8.293, 8.975], [8.0, 7.351, 5.267], [5.642, 1.01, 9.783], [5.835, 0.018, 8.514], [7.707, 8.72, 11.397], [1.862, 1.843, 8.773], [3.276, 1.653, 5.627], [4.354, 7.818, 9.064], [0.57, 1.625, 9.69], [3.16, 4.88, 9.072], [10.122, 5.937, 11.559], [1.022, 6.602, 11.167], [10.076, 3.936, 10.032], [1.128, 6.822, 9.564], [7.012, 6.582, 7.544], [9.153, 5.196, 10.458], [3.934, 6.487, 6.166], [3.006, 8.613, 9.482], [9.583, 1.3, 7.493], [5.411, 6.386, 5.471], [4.66, 1.943, 6.446], [0.157, 7.94, 5.224], [6.974, 6.236, 5.943], [9.188, 9.43, 11.619], [3.031, 1.997, 9.881], [9.898, 2.409, 10.451], [1.915, 0.639, 7.682], [9.534, 1.0, 5.889], [1.792, 3.168, 7.811], [2.84, 7.321, 5.306], [8.152, 7.243, 8.504], [7.395, 0.229, 8.108], [2.162, 9.77, 5.421], [4.149, 7.168, 7.607], [7.429, 4.682, 5.625], [3.195, 5.057, 6.391], [1.643, 8.293, 5.804], [4.403, 1.23, 11.996], [4.575, 6.611, 10.225], [9.048, 9.944, 5.622], [7.467, 2.858, 7.538], [7.435, 7.687, 12.571], [4.124, 3.904, 11.312], [5.952, 0.898, 11.391], [4.41, 3.12, 7.535], [1.981, 0.748, 6.036], [3.348, 2.32, 11.433], [0.302, 0.951, 14.258], [5.467, 8.978, 8.873], [2.1, 2.351, 12.48], [7.337, 3.072, 5.93], [9.196, 7.953, 7.476], [1.437, 8.235, 7.4], [0.264, 9.363, 11.3], [5.626, 8.551, 17.923], [0.603, 8.68, 20.021], [2.302, 0.587, 23.348], [0.55, 6.986, 23.772], [4.188, 0.623, 19.574], [2.306, 9.834, 21.764], [7.582, 3.438, 20.18], [5.803, 9.841, 21.76], [9.301, 0.588, 23.346], [5.803, 7.314, 21.961], [9.41, 10.044, 19.736], [5.802, 0.591, 23.345], [4.322, 5.728, 19.233], [0.421, 8.192, 16.048], [5.802, 2.064, 21.955], [7.82, 2.045, 17.744], [7.554, 8.428, 22.244], [7.553, 4.546, 23.717], [5.802, 5.84, 23.349], [0.554, 3.173, 22.246], [4.054, 4.545, 23.721], [9.684, 6.4, 18.455], [6.142, 10.169, 16.323], [0.506, 2.127, 18.488], [5.233, 9.2, 14.874], [5.913, 3.094, 18.066], [1.951, 6.324, 18.541], [9.155, 3.669, 17.94], [0.553, 4.543, 23.717], [9.303, 7.309, 21.951], [0.671, 0.73, 19.979], [7.556, 6.988, 23.771], [7.597, 8.879, 20.089], [7.553, 3.178, 22.244], [2.303, 7.306, 21.958], [9.451, 9.14, 17.967], [4.051, 8.426, 22.248], [9.063, 4.804, 19.559], [7.553, 9.796, 23.719], [0.551, 9.793, 23.715], [2.416, 8.82, 17.996], [2.303, 2.056, 21.957], [4.02, 8.59, 20.102], [4.037, 6.71, 16.324], [4.051, 6.986, 23.776], [5.861, 4.416, 19.615], [9.304, 2.06, 21.957], [2.305, 3.406, 18.059], [4.027, 3.339, 20.085], [2.451, 4.682, 19.572], [4.052, 3.177, 22.246], [3.853, 7.356, 18.108], [4.553, 1.005, 16.537], [2.355, 10.072, 19.598], [2.302, 5.837, 23.35], [5.802, 4.592, 21.762], [4.052, 1.736, 23.772], [4.054, 9.795, 23.721], [3.948, 2.014, 18.106], [7.552, 1.738, 23.77], [9.3, 9.837, 21.761], [0.516, 3.767, 19.988], [5.742, 9.725, 19.643], [9.304, 4.586, 21.76], [0.552, 1.735, 23.775], [5.67, 5.392, 13.82], [0.58, 7.799, 17.974], [7.252, 5.818, 19.249], [9.302, 5.839, 23.344], [8.918, 1.37, 19.273], [0.554, 8.423, 22.243], [2.305, 4.585, 21.765], [2.164, 0.959, 18.059], [6.644, 0.426, 18.344], [7.451, 6.179, 16.1], [2.184, 7.118, 14.653], [8.486, 1.887, 9.853], [6.464, 7.363, 14.482], [1.095, 0.07, 11.935], [9.983, 1.389, 17.004], [3.18, 10.469, 14.633], [4.608, 4.426, 15.644], [9.39, 4.985, 15.602], [7.717, 8.908, 15.903], [7.757, 7.473, 17.738], [7.555, 1.111, 15.991], [6.272, 4.1, 12.275], [9.614, 10.193, 15.743]]}, "structure_after_r2SCAN": {"cell_angstrom": [10.5, 10.5, 29.0], "elements": "O O O O Si O O Si O Si O Si O O O O O Si Si O O Si Si Si O Si O O O Si O O O Si Si O O O Si O Si O O Si O Si O O Si O O O O O Si O O O O O O Si O Si Si O O O Si O O Si O O Hf O O O O O Hf O Hf Hf O O O Hf Hf O Hf Hf O O Hf Hf O O O O O O O O O Hf O O Hf Hf O O O O O O O Hf O O O Hf Hf Hf O Hf Hf O O O Hf O O O Hf O O O Hf O Hf O Hf O O O O Tl O Ho O O Tl Tl Tl O Ho O Ho Ho", "tags": "1110101011001110101010100111111101010000011100000000000110011100111100011122121222121121222221111111221212212122121121211121112222122112211121221111111111111111", "positions_angstrom": [[2.435, 5.777, 11.535], [9.024, 6.019, 9.074], [10.078, 2.198, 12.027], [5.884, 2.443, 5.496], [0.896, 1.491, 12.697], [0.564, 1.267, 5.411], [6.826, 2.086, 12.108], [8.22, 1.629, 8.296], [7.756, 8.124, 9.823], [3.626, 5.346, 10.514], [4.979, 0.571, 7.261], [3.121, 4.092, 7.679], [6.636, 9.942, 11.515], [0.513, 9.327, 9.677], [1.046, 8.046, 11.922], [8.508, 2.124, 5.256], [7.838, 4.804, 11.054], [9.2, 8.319, 5.873], [1.517, 8.292, 8.972], [8.0, 7.351, 5.267], [5.676, 1.032, 9.773], [5.835, 0.018, 8.514], [7.761, 8.749, 11.375], [1.862, 1.843, 8.773], [3.276, 1.653, 5.627], [4.374, 7.824, 9.055], [0.599, 1.603, 9.708], [3.166, 4.889, 9.068], [10.185, 5.906, 11.545], [1.073, 6.607, 11.17], [10.137, 3.929, 9.977], [1.165, 6.822, 9.567], [7.012, 6.582, 7.544], [9.224, 5.188, 10.422], [3.934, 6.487, 6.166], [3.029, 8.611, 9.485], [9.583, 1.3, 7.493], [5.411, 6.386, 5.471], [4.66, 1.943, 6.446], [0.157, 7.94, 5.224], [6.974, 6.236, 5.943], [9.24, 9.464, 11.588], [3.099, 2.005, 9.805], [9.926, 2.415, 10.438], [1.915, 0.639, 7.682], [9.534, 1.0, 5.889], [1.792, 3.168, 7.811], [2.84, 7.321, 5.306], [8.152, 7.243, 8.504], [7.395, 0.229, 8.108], [2.162, 9.77, 5.421], [4.149, 7.168, 7.607], [7.429, 4.682, 5.625], [3.195, 5.057, 6.391], [1.643, 8.293, 5.804], [4.467, 1.264, 11.96], [4.627, 6.623, 10.203], [9.048, 9.944, 5.622], [7.467, 2.858, 7.538], [7.501, 7.705, 12.531], [4.236, 3.94, 11.258], [6.022, 0.932, 11.378], [4.41, 3.12, 7.535], [1.981, 0.748, 6.036], [3.463, 2.363, 11.332], [0.72, 1.163, 14.219], [5.48, 8.983, 8.869], [2.186, 2.472, 12.307], [7.337, 3.072, 5.93], [9.196, 7.953, 7.476], [1.437, 8.235, 7.4], [0.314, 9.386, 11.289], [6.478, 8.857, 17.787], [1.488, 9.004, 19.846], [3.19, 0.954, 23.187], [1.437, 7.353, 23.612], [5.045, 0.946, 19.441], [3.193, 10.201, 21.603], [8.456, 3.788, 20.027], [6.69, 10.208, 21.6], [10.189, 0.955, 23.185], [6.69, 7.681, 21.8], [10.274, 10.354, 19.573], [6.69, 0.958, 23.184], [5.188, 6.065, 19.069], [1.228, 8.463, 15.888], [6.69, 2.431, 21.794], [8.677, 2.324, 17.605], [8.441, 8.795, 22.083], [8.44, 4.913, 23.556], [6.689, 6.208, 23.188], [1.441, 3.54, 22.085], [4.941, 4.912, 23.56], [10.545, 6.691, 18.266], [6.915, 10.45, 16.18], [1.352, 2.453, 18.347], [5.84, 9.473, 14.869], [6.8, 3.442, 17.909], [2.827, 6.635, 18.35], [10.068, 3.933, 17.81], [1.44, 4.91, 23.557], [10.19, 7.676, 21.791], [1.528, 1.052, 19.812], [8.443, 7.355, 23.61], [8.465, 9.214, 19.935], [8.441, 3.545, 22.083], [3.19, 7.674, 21.797], [10.269, 9.394, 17.821], [4.939, 8.793, 22.087], [9.948, 5.111, 19.394], [8.44, 10.163, 23.558], [1.438, 10.16, 23.554], [3.28, 9.14, 17.801], [3.19, 2.424, 21.796], [4.878, 8.916, 19.934], [4.972, 7.018, 16.149], [4.938, 7.353, 23.615], [6.75, 4.767, 19.447], [10.191, 2.427, 21.796], [3.141, 3.723, 17.954], [4.913, 3.686, 19.922], [3.324, 5.019, 19.423], [4.939, 3.544, 22.085], [4.712, 7.676, 17.939], [5.399, 1.388, 16.408], [3.219, 10.396, 19.421], [3.189, 6.204, 23.189], [6.689, 4.959, 21.602], [4.939, 2.104, 23.611], [4.941, 10.162, 23.56], [4.816, 2.362, 18.001], [8.439, 2.105, 23.609], [10.187, 10.204, 21.6], [1.388, 4.097, 19.861], [6.604, 10.045, 19.493], [10.191, 4.953, 21.599], [1.44, 2.102, 23.615], [6.107, 5.452, 13.872], [1.433, 8.091, 17.811], [8.141, 6.154, 19.103], [10.19, 6.206, 23.183], [9.698, 1.659, 19.192], [1.441, 8.79, 22.082], [3.192, 4.952, 21.604], [3.04, 1.289, 17.902], [7.443, 0.757, 18.188], [8.179, 6.44, 16.014], [2.988, 7.719, 14.334], [8.511, 1.894, 9.849], [6.843, 7.458, 14.584], [1.165, 0.085, 11.913], [10.796, 1.582, 16.963], [3.738, 10.869, 14.91], [5.083, 4.622, 15.678], [10.105, 5.369, 15.361], [8.425, 9.149, 15.788], [8.602, 7.769, 17.604], [8.387, 1.368, 15.866], [6.37, 4.15, 12.263], [10.289, 10.4, 15.697]]}, "notes_on_the_results": {"known_limit": "Where our DFT code holds a lanthanide's 4f shell in the core, it uses pslibrary's PAW files with an added f projector. That projector was set by agreement with VASP, so a repeat in VASP isn't wholly independent. "}, "run_times": ["melt and quench of 2 cells with the learned potential PET-MAD, 64 runs (160 atoms): 2,707 to 10,926 s each on 4 vCPUs (AMD EPYC, Intel Xeon).", "r²SCAN relaxation in our DFT code, 126 runs (160 atoms): 123 to 1,698 s each on 16 vCPUs (AMD EPYC, Intel Xeon).", "HSE06 single point in our DFT code, 4 runs (160 atoms): 469 to 783 s each on 16 vCPUs (AMD EPYC, Intel Xeon)."]}